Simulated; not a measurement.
{"formula": "Hf(SeO4)2", "space_group": "P-3m1", "property": "spin–orbit splittings at the band edges", "method": {"name": "r²SCAN with spin–orbit coupling", "program": "dft", "known_error": "In our tests on 11 semiconductors with no atom heavier than tellurium, r²SCAN's split-off energies were typically 5% under the measured ones (in Carrier and Wei, arXiv:cond-mat/0403409), while its gaps are usually too narrow, and its spin splittings have had only one test against measurement (Sakano et al., arXiv:1205.3005)."}, "notes": ["The bands, and so the gap, were made self-consistent with spin–orbit coupling, with no atom moved.", "The crystal has an inversion, which with time reversal keeps every level twofold, so no band's spins are split.", "Coordinates of k are in the reciprocal axes of the conventional cell.", "The remaining notes are on the crystal's structure and ground state.", "The gap in r²SCAN+rVV10 is typically 20 to 30% too narrow, by our tests."], "structure": {"cell": {"a": 5.508, "c": 6.041}, "sites": [["Hf", "1a", 0, 0, 0], ["Se", "2d", "1/3", "2/3", 0.3022], ["O", "2d", "1/3", "2/3", 0.5655], ["O", "6i", 0.1741, 0.8259, 0.1965]], "relaxed_in": "r²SCAN+rVV10", "starting_structure": "a calculated one from the Alexandria database"}, "values": {"r²SCAN_gap_without_the_coupling_eV": 4.57, "r²SCAN_gap_with_the_coupling_eV": 4.57, "valence_top_at": "near k = (0, 0.13, 0.13)", "conduction_bottom_at": "Γ", "valence_spin_splitting_meV": 0, "valence_spin_splitting_coefficient_α_eV_Å": 0, "conduction_spin_splitting_meV": 0, "conduction_spin_splitting_coefficient_α_eV_Å": 0}, "ground_state": {"method": "r²SCAN+rVV10", "program": "dft", "energy_above_hull_meV_per_atom": 31, "magnetic_order": "none"}, "notes_on_the_results": {"notes": ["Without the coupling, neither edge is a threefold level that lies clear of the other bands, so no split-off energy is given."]}, "run_times": {"this_property": ["r²SCAN single point, 2 runs (11 atoms): 6 s (4×4×4 k-mesh) and 9 s (288 k-points) on 4 vCPUs (AMD EPYC).", "r²SCAN single point with band energies, 2 runs (11 atoms, 4×4×4 k-mesh): 6 s (bands at 19 k-points) and 9 s (bands at 79 k-points) on 4 vCPUs (AMD EPYC).", "r²SCAN+SOC single point with band energies (11 atoms, 4×4×4 k-mesh, with a search for the band edges over many further k-points): 7 s on 16 vCPUs (AMD EPYC).", "Together these used 3.9 vCPU-minutes."]}}